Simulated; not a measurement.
{"formula": "Fe7SnN2", "space_group": "P4/mmm", "property": "electric field gradients and quadrupole couplings", "method": {"name": "r²SCAN", "program": "dft", "known_error": "In our tests on 74 crystals, none a known magnet or with a U, 83 quadrupole couplings lay typically 10% from the measured ones, but small ones can be far off, and in four salts with nearly degenerate d orbitals Fe's Mössbauer splittings were mostly 1.6 to 3 times too large."}, "notes": ["The gradients are for atoms at rest. Vzz is the tensor's principal value of largest size. A coupling is the size of eQVzz/h, for the isotope's tabulated quadrupole moment Q (Stone, IAEA, INDC(NDS)-0833, 2021). A site's number counts its element's sites in the structure's order.", "Spin–orbit coupling is left out, which can move the gradients at and beside Sn. In our tests it moved some heavy elements' by next to nothing, and Bi's in Bi₂Se₃ by over half.", "The gradients are those of the magnetic state, whose order, uneven filling of the orbitals or slight distortion can give a site a gradient or an asymmetry that the structure's symmetry forbids. Where it makes a site's atoms differ, the largest is given. An NQR line leaves out the hyperfine field of that order, which would split it.", "The remaining notes are on the crystal's structure and ground state.", "The search of magnetic orders also led to another form, with space group P4/mmm and 11.73 Å³ per atom, which is 5 meV per atom lower.", "r²SCAN can give a metal moments that are too large, or that the real one lacks, and can choose the wrong order."], "caution": "Some of these results are doubtful; see the notes after them.", "structure": {"cell": {"a": 3.87, "c": 7.703}, "sites": [["Fe", "1a", 0, 0, 0], ["Fe", "1b", 0, 0, 0.5], ["Fe", "1c", 0.5, 0.5, 0], ["Fe", "4i", 0, 0.5, 0.2364], ["Sn", "1d", 0.5, 0.5, 0.5], ["N", "2g", 0, 0, 0.2478]], "relaxed_in": "r²SCAN", "starting_structure": "a calculated one, made by putting other elements into a structure from the Materials Project or the Crystallography Open Database and relaxing it with the learned potential PET-OMat"}, "values": {"sites": {"Fe1": {"Vzz_1e21_V_per_m2": -5.22, "asymmetry": 0.0}, "Fe2": {"Vzz_1e21_V_per_m2": -4.33, "asymmetry": 0.0}, "Fe3": {"Vzz_1e21_V_per_m2": -1.57, "asymmetry": 0.0}, "Fe4": {"Vzz_1e21_V_per_m2": -4.78, "asymmetry": 0.12}, "Sn": {"Vzz_1e21_V_per_m2": 3.21, "asymmetry": 0.0}, "N": {"Vzz_1e21_V_per_m2": -0.06, "asymmetry": 0.0, "Vzz_axis": "along c (towards a neighbouring Fe)", "isotope": "14N", "quadrupole_coupling_size_MHz": 0.029, "highest_NQR_line_MHz": 0.022}}}, "ground_state": {"method": "r²SCAN", "program": "dft", "energy_above_hull_meV_per_atom": 94, "magnetic_order": "ferromagnetic"}, "notes_on_the_results": {"notes": ["By Löwdin's projections, N's p orbital along the axis of Vzz holds 1.47 electrons, and the two across it 1.47 each on average. These counts move charge from anions to cations, so they compare only between sites with like neighbours, and to about 0.03 electron. In our tests an imbalance of under 0.2 electron followed the gradient poorly.", "At Fe1, Fe2, Fe3, Fe4 and Sn, a coarser mesh of k-points may change the gradient by up to a quarter, or by 0.04 × 10²¹ V/m² where it is small."]}, "run_times": {"this_property": ["r²SCAN single point with electric field gradients, 2 runs (10 atoms, spin-polarised): 52 s (1,620 k-points) and 84 s (3,388 k-points) on 16 vCPUs (AMD EPYC).", "r²SCAN single point (10 atoms, 810 k-points, spin-polarised): 29 s on 16 vCPUs (AMD EPYC).", "Together these used 44 vCPU-minutes."]}}